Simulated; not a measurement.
{"formula": "Mg2Sc3VS8", "space_group": "R-3m", "property": "electric field gradients and quadrupole couplings", "method": {"name": "r²SCAN", "program": "dft", "known_error": "In our tests on 74 crystals, none a known magnet or with a U, 83 quadrupole couplings lay typically 10% from the measured ones, but small ones can be far off, and in four salts with nearly degenerate d orbitals Fe's Mössbauer splittings were mostly 1.6 to 3 times too large."}, "notes": ["The gradients are for atoms at rest. Vzz is the tensor's principal value of largest size. A coupling is the size of eQVzz/h, for the isotope's tabulated quadrupole moment Q (Stone, IAEA, INDC(NDS)-0833, 2021). A site's number counts its element's sites in the structure's order.", "The remaining notes are on the crystal's structure and ground state.", "r²SCAN can choose the wrong magnetic order, or give one to a crystal that really has none."], "caution": "Some of these results are doubtful; see the notes after them.", "structure": {"cell": {"a": 7.487, "c": 18.202}, "sites": [["Mg", "6c", 0, 0, 0.3749], ["Sc", "9d", 0.5, 0, 0.5], ["V", "3a", 0, 0, 0], ["S", "6c", 0, 0, 0.2422], ["S", "18h", 0.1532, 0.8468, 0.0825]], "relaxed_in": "r²SCAN", "starting_structure": "a calculated one from the Materials Project"}, "values": {"sites": {"Mg": {"Vzz_1e21_V_per_m2": 0.152, "asymmetry": 0.82, "isotope": "25Mg", "quadrupole_coupling_size_MHz": 0.73, "highest_NQR_line_MHz": 0.199}, "Sc": {"Vzz_1e21_V_per_m2": 0.74, "asymmetry": 0.24, "isotope": "45Sc", "quadrupole_coupling_size_MHz": 3.94, "highest_NQR_line_MHz": 0.84}, "V": {"Vzz_1e21_V_per_m2": 6.42, "asymmetry": 0.73, "Vzz_axis": "at 51° to its shortest bond (to S)", "isotope": "51V", "quadrupole_coupling_size_MHz": 8.08, "highest_NQR_line_MHz": 1.63}, "S1": {"Vzz_1e21_V_per_m2": 1.31, "asymmetry": 0.22, "isotope": "33S", "quadrupole_coupling_size_MHz": 2.2, "highest_NQR_line_MHz": 1.11}, "S2": {"Vzz_1e21_V_per_m2": 3.34, "asymmetry": 0.66, "isotope": "33S", "quadrupole_coupling_size_MHz": 5.6, "highest_NQR_line_MHz": 3.0}}}, "ground_state": {"method": "r²SCAN", "program": "dft", "energy_above_hull_meV_per_atom": 25, "magnetic_order": "antiferromagnetic"}, "notes_on_the_results": {"notes": ["By Löwdin's projections, V's d orbitals hold 3.52 electrons, and dxy + dx²−y² − (dxz + dyz)/2 − dz² is +0.48, with z along the axis of Vzz. These counts move charge from anions to cations, so they compare only between sites with like neighbours, and to about 0.03 electron. A positive imbalance makes Vzz more positive, but uneven p orbitals, which aren't counted, often outweigh it.", "The gradients are those of the magnetic state, whose order, uneven filling of the orbitals or slight distortion can give a site a gradient or an asymmetry that the structure's symmetry forbids. Where it makes a site's atoms differ, the largest is given. Vzz runs from −0.58 to +0.74 at Sc and from +2.87 to +3.34 at S2. An NQR line leaves out the hyperfine field of that order, which would split it.", "Where the asymmetry is near 1, Vzz's sign and axis say little.", "The remaining notes are on the crystal's structure and ground state.", "In its magnetic order, a distortion strains the crystal by up to 0.4% and shifts atoms by up to 0.01 Å, which is averaged out in the structure that is given.", "Without a U, the gap in r²SCAN of a compound with moments on an open d shell can be several times too narrow."]}, "run_times": {"this_property": ["r²SCAN single point with electric field gradients (28 atoms, 72 k-points, spin-polarised): 40 s on 16 vCPUs (AMD EPYC).", "r²SCAN single point (28 atoms, 72 k-points, spin-polarised): 52 s on 16 vCPUs (AMD EPYC).", "Together these used 25 vCPU-minutes."]}}